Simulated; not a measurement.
{"pair": "Co–Hf", "atomic_numbers": [27, 72], "series": ["Short-range repulsion between Co and another atom", "Short-range repulsion between Hf and another atom"], "about": "The energy of two neutral atoms as they're pushed together, over that of the separate atoms in the same method. It sets how an ion scatters and slows in plasma etching, sputtering and implantation. Each value is that of the lowest electronic state found with the nuclei at rest. A real collision can be too fast to stay in that state, and can eject electrons, and in a solid the neighbours change the last few eV.", "method": "All-electron calculations in PySCF, spin-unrestricted, with scalar relativity (spin-free X2C), Gaussian nuclei, density fitting and no spin–orbit coupling. The basis is Dyall's uncontracted all-electron triple-zeta one, to which we added even-tempered diffuse functions, and d and f functions in its gaps. It has no counterpoise correction. Of the functionals, r²SCAN is the main one, and only ωB97M-V has a term for dispersion.", "search": "At each distance r²SCAN searched the spins and the numbers of filled σ, π, δ and φ orbitals, in the like double-zeta basis, with real orbitals and the symmetry C2v. It moved one electron at a time, tried the neighbouring distances' configurations and orbitals, and tried opposite spins on the two atoms. The other methods ranked up to twelve of its configurations within 2 eV of its lowest, in that basis. Its own lowest few and each of theirs were then run in the triple-zeta basis, where each method gives its lowest. They all start from r²SCAN's orbitals, so they can miss a state that it puts higher or lacks, as where Hartree–Fock would part the two spins further, or slide into another of the same symmetry. No solution's stability was tested, so one may be a saddle point, and too high. For each free atom, up to eight within 2 eV were run in every method. A d-block atom was also run from every high-spin filling of its s and d orbitals, and of their hybrids. Under about 100 eV, Hartree–Fock then made a like search of its own for the pair, and gives the lower of its two results. MP2 and CCSD(T) weren't run on that search's states.", "correlated_methods": "CCSD(T) is unrestricted MP2 in the triple-zeta basis, plus the difference between CCSD(T) and MP2 in the double-zeta one, without its highest empty orbitals. For the pair it's the lowest over the configurations that are lowest in r²SCAN, ωB97M-V or MP2. A run with an amplitude over 0.6 has broken down, and isn't counted, for the pair or for an atom. CCSD(T) also needs the same Hartree–Fock determinant in both bases. So under 100 eV it isn't given where a jump in the difference between their MP2 correlation energies suggests otherwise, as at about 0.2% of points. MP2 and CCSD(T) correlate the outer 33 of the 99 electrons, and are given only at distances where a gap still lies between those and the rest. In MP2 tests of four heavy pairs that freeze shallow shells, that raised the repulsion by up to 4% at 20 to 110 eV, and by up to 16% at a few eV.", "formulas": "ZBL, Kr–C and Molière aren't calculations of this pair. They're the general screened Coulomb formulas that simulators of sputtering and implantation use, with the last two on Firsov's screening length, as in SDTrimSP's manual (Mutzke et al., report IPP 2019-02).", "numerical_checks": "A sample of 89 pairs was searched again, about twice as widely. Atoms with open d shells are the hardest to search, and there is one such atom in 39 of those pairs, and two in 14. Of the sample's 1845 distances, the second search was over 0.05 eV lower at 5 (at worst by 0.08 eV, for Mg–La at 2.2 Å, or 4% of its energy of 2.11 eV), and the first at 4 (at worst by 0.12 eV, for Br–Zr at 2 Å, or 7.1% of its energy of -1.67 eV). At 24 test geometries of 12 pairs, a much finer grid, exact integrals on the same density, and dropping fewer nearly dependent functions each moved r²SCAN's repulsion by at most 0.004 eV, and at most 0.7%.", "lab_check": "This sort of pair hasn't been checked against measurements, which we have only for pairs of noble gases. Pairs of noble gases missed our check against 26 curves of 14 pairs, which were fitted to the scattering of fast beams between 1954 and 1974, and mostly come from one review (Leonas, Sov. Phys. Usp. 15, 266 (1973)). At the middles of those curves, from 0.4 to 78 eV, r²SCAN's closest approach is off by a mean 5.4% (the mark was 5%, the signed mean is +3.7% and the worst 13%), CCSD(T)'s by 5.4% and the ZBL formula's by 9.7%. In its changes between pairs, of a mean 0.61 Å, r²SCAN is off by 21% (the mark was a third), with the right sign in 219 of the 222 over 0.1 Å.", "doubts": ["CCSD(T) puts the free Co atom's configuration that is lowest in r²SCAN 0.7 eV over another. So the two methods' curves end in unlike atoms, and r²SCAN's last few eV are less sure, as are the formulas' errors against them.", "All the methods lack spin–orbit coupling, which is strong in Hf. In rough tests of six pairs with W, Pt, Pb or Bi (smeared r²SCAN without spin, in the double-zeta basis), it raised the repulsion by 8 to 48% at 2 to 5 eV, and moved it by up to 5% near 35 eV, and by at most 0.6% over 200 eV. So the last few eV are probably too low, and the free atom's spin needn't be the real one's.", "Some of these results are doubtful; see the notes after them."], "free_atoms_in_r²SCAN": {"Co": {"spin": 3, "highest_filled_level_eV": -4.22}, "Hf": {"spin": 2, "highest_filled_level_eV": -3.78}}, "energies_eV": [{"distance_Å": 0.3, "r²SCAN": 10607.1, "LDA": 10588.3, "PBE0": 10602.0, "ωB97M-V": 10607.4, "Hartree–Fock": 10605.7, "MP2": 10609.8, "CCSD(T)": 10609.6, "ZBL": 11591.2, "Kr–C": 10754.3, "Molière": 11516.1}, {"distance_Å": 0.35, "r²SCAN": 7015.5, "LDA": 7000.2, "PBE0": 7011.7, "ωB97M-V": 7016.5, "Hartree–Fock": 7015.2, "MP2": 7019.7, "CCSD(T)": 7019.4, "ZBL": 7745.7, "Kr–C": 7155.8, "Molière": 8028.0}, {"distance_Å": 0.4, "r²SCAN": 4725.1, "LDA": 4713.5, "PBE0": 4722.8, "ωB97M-V": 4726.5, "Hartree–Fock": 4724.9, "MP2": 4727.6, "CCSD(T)": 4727.5, "ZBL": 5358.4, "Kr–C": 4918.4, "Molière": 5768.6}, {"distance_Å": 0.45, "r²SCAN": 3275.0, "LDA": 3265.1, "PBE0": 3273.2, "ωB97M-V": 3276.1, "Hartree–Fock": 3275.2, "ZBL": 3810.8, "Kr–C": 3470.3, "Molière": 4235.2}, {"distance_Å": 0.5, "r²SCAN": 2334.8, "LDA": 2326.5, "PBE0": 2333.6, "ωB97M-V": 2336.3, "Hartree–Fock": 2336.3, "ZBL": 2771.8, "Kr–C": 2502.4, "Molière": 3159.0}, {"distance_Å": 0.6, "r²SCAN": 1248.9, "LDA": 1242.7, "PBE0": 1248.8, "ωB97M-V": 1251.1, "Hartree–Fock": 1253.1, "ZBL": 1545.3, "Kr–C": 1370.6, "Molière": 1817.3}, {"distance_Å": 0.7, "r²SCAN": 676.8, "LDA": 672.1, "PBE0": 677.3, "ωB97M-V": 679.2, "Hartree–Fock": 682.5, "ZBL": 908.1, "Kr–C": 791.6, "Molière": 1078.4}, {"distance_Å": 0.8, "r²SCAN": 371.9, "LDA": 367.9, "PBE0": 372.5, "ωB97M-V": 373.8, "Hartree–Fock": 377.5, "MP2": 369.4, "CCSD(T)": 372.1, "ZBL": 554.9, "Kr–C": 475.2, "Molière": 653.9}, {"distance_Å": 0.9, "r²SCAN": 210.2, "LDA": 206.9, "PBE0": 211.0, "ωB97M-V": 212.1, "Hartree–Fock": 216.4, "MP2": 207.4, "CCSD(T)": 210.3, "ZBL": 349.6, "Kr–C": 293.4, "Molière": 402.9}, {"distance_Å": 1.0, "r²SCAN": 121.3, "LDA": 118.2, "PBE0": 122.2, "ωB97M-V": 123.2, "Hartree–Fock": 128.4, "MP2": 118.2, "CCSD(T)": 121.5, "ZBL": 226.0, "Kr–C": 185.0, "Molière": 251.4}, {"distance_Å": 1.1, "r²SCAN": 70.03, "LDA": 66.98, "PBE0": 71.01, "ωB97M-V": 71.85, "Hartree–Fock": 77.89, "MP2": 66.63, "CCSD(T)": 70.4, "ZBL": 149.4, "Kr–C": 118.5, "Molière": 158.4}, {"distance_Å": 1.2, "r²SCAN": 39.48, "LDA": 36.47, "PBE0": 40.56, "ωB97M-V": 41.35, "Hartree–Fock": 48.11, "MP2": 35.54, "CCSD(T)": 40.0, "ZBL": 100.7, "Kr–C": 76.82, "Molière": 100.7}, {"distance_Å": 1.3, "r²SCAN": 21.21, "LDA": 18.1, "PBE0": 22.31, "ωB97M-V": 22.97, "Hartree–Fock": 30.54, "MP2": 16.63, "CCSD(T)": 21.66, "ZBL": 69.14, "Kr–C": 50.28, "Molière": 64.44}, {"distance_Å": 1.4, "r²SCAN": 10.26, "LDA": 7.206, "PBE0": 11.47, "ωB97M-V": 12.12, "Hartree–Fock": 20.32, "MP2": 5.291, "CCSD(T)": 10.8, "ZBL": 48.25, "Kr–C": 33.15, "Molière": 41.48}, {"distance_Å": 1.5, "r²SCAN": 3.911, "LDA": 0.911, "PBE0": 5.219, "ωB97M-V": 5.87, "Hartree–Fock": 14.4, "MP2": -1.156, "CCSD(T)": 4.58, "ZBL": 34.18, "Kr–C": 21.99, "Molière": 26.84}, {"distance_Å": 1.6, "r²SCAN": 0.335, "LDA": -2.621, "PBE0": 1.721, "ωB97M-V": 2.384, "Hartree–Fock": 10.78, "MP2": -4.528, "CCSD(T)": 1.061, "ZBL": 24.55, "Kr–C": 14.67, "Molière": 17.45}, {"distance_Å": 1.8, "r²SCAN": -2.523, "LDA": -5.421, "PBE0": -1.033, "ωB97M-V": -0.329, "Hartree–Fock": 5.934, "MP2": -5.776, "CCSD(T)": -1.704, "ZBL": 13.12, "Kr–C": 6.603, "Molière": 7.454}, {"distance_Å": 2.0, "r²SCAN": -2.868, "LDA": -5.717, "PBE0": -1.362, "ωB97M-V": -0.596, "Hartree–Fock": 3.076, "MP2": -6.731, "CCSD(T)": -2.551, "ZBL": 7.292, "Kr–C": 3.013, "Molière": 3.225}], "closest_approach": {"about": "The turning point of a head-on collision with that energy in the centre-of-mass frame, by interpolating each method's energies.", "values": [{"energy_eV": 1, "distance_Å": {"r²SCAN": 1.575, "LDA": 1.498, "PBE0": 1.631, "ωB97M-V": 1.661, "MP2": 1.459, "CCSD(T)": 1.603, "ZBL": 2.751, "Kr–C": 2.286, "Molière": 2.283}, "formulas'_errors_in_%_of_r²SCAN's_distance": {"ZBL": 74.6, "Kr–C": 45.1, "Molière": 45.0}, "of_the_methods_but_Hartree–Fock": {"spread_in_%_of_r²SCAN's_distance": 12.8, "against_ZBL": "all stop the atoms closer together"}}, {"energy_eV": 3, "distance_Å": {"r²SCAN": 1.52, "LDA": 1.46, "PBE0": 1.555, "ωB97M-V": 1.577, "MP2": 1.429, "CCSD(T)": 1.537, "ZBL": 2.323, "Kr–C": 2.001, "Molière": 2.017}, "formulas'_errors_in_%_of_r²SCAN's_distance": {"ZBL": 52.8, "Kr–C": 31.6, "Molière": 32.7}, "of_the_methods_but_Hartree–Fock": {"spread_in_%_of_r²SCAN's_distance": 9.7, "against_ZBL": "all stop the atoms closer together"}}, {"energy_eV": 10, "distance_Å": {"r²SCAN": 1.403, "LDA": 1.369, "PBE0": 1.419, "ωB97M-V": 1.428, "Hartree–Fock": 1.625, "MP2": 1.352, "CCSD(T)": 1.41, "ZBL": 1.891, "Kr–C": 1.696, "Molière": 1.731}, "formulas'_errors_in_%_of_r²SCAN's_distance": {"ZBL": 34.8, "Kr–C": 20.8, "Molière": 23.3}, "of_the_methods_but_Hartree–Fock": {"spread_in_%_of_r²SCAN's_distance": 5.4, "against_ZBL": "all stop the atoms closer together"}}, {"energy_eV": 30, "distance_Å": {"r²SCAN": 1.246, "LDA": 1.23, "PBE0": 1.251, "ωB97M-V": 1.255, "Hartree–Fock": 1.304, "MP2": 1.224, "CCSD(T)": 1.248, "ZBL": 1.539, "Kr–C": 1.424, "Molière": 1.474}, "formulas'_errors_in_%_of_r²SCAN's_distance": {"ZBL": 23.6, "Kr–C": 14.3, "Molière": 18.4}, "of_the_methods_but_Hartree–Fock": {"spread_in_%_of_r²SCAN's_distance": 2.5, "against_ZBL": "all stop the atoms closer together"}}, {"energy_eV": 100, "distance_Å": {"r²SCAN": 1.035, "LDA": 1.03, "PBE0": 1.037, "ωB97M-V": 1.039, "Hartree–Fock": 1.049, "MP2": 1.03, "CCSD(T)": 1.036, "ZBL": 1.202, "Kr–C": 1.139, "Molière": 1.202}, "formulas'_errors_in_%_of_r²SCAN's_distance": {"ZBL": 16.1, "Kr–C": 10.0, "Molière": 16.0}, "of_the_methods_but_Hartree–Fock": {"spread_in_%_of_r²SCAN's_distance": 0.9, "against_ZBL": "all stop the atoms closer together"}}, {"energy_eV": 300, "distance_Å": {"r²SCAN": 0.837, "LDA": 0.835, "PBE0": 0.838, "ωB97M-V": 0.838, "Hartree–Fock": 0.841, "MP2": 0.837, "CCSD(T)": 0.838, "ZBL": 0.934, "Kr–C": 0.895, "Molière": 0.962}, "formulas'_errors_in_%_of_r²SCAN's_distance": {"ZBL": 11.6, "Kr–C": 6.9, "Molière": 14.9}, "of_the_methods_but_Hartree–Fock": {"spread_in_%_of_r²SCAN's_distance": 0.4, "against_ZBL": "all stop the atoms closer together"}}, {"energy_eV": 1000, "distance_Å": {"r²SCAN": 0.636, "LDA": 0.635, "PBE0": 0.636, "ωB97M-V": 0.636, "Hartree–Fock": 0.637, "ZBL": 0.681, "Kr–C": 0.656, "Molière": 0.715}, "formulas'_errors_in_%_of_r²SCAN's_distance": {"ZBL": 7.1, "Kr–C": 3.2, "Molière": 12.4}, "of_the_methods_but_Hartree–Fock": {"spread_in_%_of_r²SCAN's_distance": 0.2, "against_ZBL": "all stop the atoms closer together"}}, {"energy_eV": 3000, "distance_Å": {"r²SCAN": 0.4626, "LDA": 0.4622, "PBE0": 0.4626, "ωB97M-V": 0.4627, "Hartree–Fock": 0.4627, "ZBL": 0.4873, "Kr–C": 0.4719, "Molière": 0.509}, "formulas'_errors_in_%_of_r²SCAN's_distance": {"ZBL": 5.3, "Kr–C": 2.0, "Molière": 10.0}, "of_the_methods_but_Hartree–Fock": {"spread_in_%_of_r²SCAN's_distance": 0.1, "against_ZBL": "all stop the atoms closer together"}}]}, "momentum_transfer_cross_section": {"about": "The classical scattering integral of 1 − cos θ over the impact area, at that energy in the centre-of-mass frame, by our own quadrature. A calculated curve counts only where it's positive, so the pair's attraction is left out. The nuclear stopping is the energy that the moving atom loses to one at rest, integrated over the impact area, and so is that area times half its loss in a head-on collision. It's for the elements' mean masses, and leaves out electronic stopping.", "values": [{"energy_eV": 100, "area_Å²": {"r²SCAN": 3.82, "LDA": 3.77, "PBE0": 3.83, "ωB97M-V": 3.84, "MP2": 3.77, "CCSD(T)": 3.82, "ZBL": 5.26, "Kr–C": 4.67, "Molière": 5.13}, "formulas'_errors_in_%_of_r²SCAN's_area": {"ZBL": 37.7, "Kr–C": 22.3, "Molière": 34.3}, "nuclear_stopping": {"Co on Hf": {"energy_in_the_laboratory_eV": 133, "eV_Å²": {"r²SCAN": 190.0, "ZBL": 261.0}}, "Hf on Co": {"energy_in_the_laboratory_eV": 403, "eV_Å²": {"r²SCAN": 574.0, "ZBL": 791.0}}}}, {"energy_eV": 300, "area_Å²": {"r²SCAN": 2.56, "LDA": 2.55, "PBE0": 2.56, "ωB97M-V": 2.56, "MP2": 2.55, "CCSD(T)": 2.56, "ZBL": 3.25, "Kr–C": 2.97, "Molière": 3.38}, "formulas'_errors_in_%_of_r²SCAN's_area": {"ZBL": 27.0, "Kr–C": 16.1, "Molière": 32.3}, "nuclear_stopping": {"Co on Hf": {"energy_in_the_laboratory_eV": 399, "eV_Å²": {"r²SCAN": 381.0, "ZBL": 484.0}}, "Hf on Co": {"energy_in_the_laboratory_eV": 1209, "eV_Å²": {"r²SCAN": 1150.0, "ZBL": 1460.0}}}}, {"energy_eV": 1000, "area_Å²": {"r²SCAN": 1.52, "LDA": 1.52, "PBE0": 1.52, "ωB97M-V": 1.52, "ZBL": 1.79, "Kr–C": 1.66, "Molière": 1.95}, "formulas'_errors_in_%_of_r²SCAN's_area": {"ZBL": 17.5, "Kr–C": 9.0, "Molière": 28.5}, "nuclear_stopping": {"Co on Hf": {"energy_in_the_laboratory_eV": 1330, "eV_Å²": {"r²SCAN": 755.0, "ZBL": 887.0}}, "Hf on Co": {"energy_in_the_laboratory_eV": 4029, "eV_Å²": {"r²SCAN": 2290.0, "ZBL": 2690.0}}}}, {"energy_eV": 3000, "area_Å²": {"r²SCAN": 0.851, "LDA": 0.85, "PBE0": 0.851, "ωB97M-V": 0.852, "ZBL": 0.952, "Kr–C": 0.89, "Molière": 1.05}, "formulas'_errors_in_%_of_r²SCAN's_area": {"ZBL": 11.8, "Kr–C": 4.5, "Molière": 23.5}, "nuclear_stopping": {"Co on Hf": {"energy_in_the_laboratory_eV": 3991, "eV_Å²": {"r²SCAN": 1270.0, "ZBL": 1420.0}}, "Hf on Co": {"energy_in_the_laboratory_eV": 12086, "eV_Å²": {"r²SCAN": 3840.0, "ZBL": 4290.0}}}}]}, "electronic_states": {"about": "In r²SCAN. The screening is the energy as a share of the bare nuclei's repulsion. The spin is the excess of electrons with one spin over those with the other, or 2S. Where S² is well over S(S + 1), the determinant mixes several spin states, and its spin needn't be the true ground state's. Other methods' spins are given where their lowest configuration's differs. A dipole is positive if the second atom's end is. The next configuration's energy is over the lowest's, and is given only where one that was run lies within 1 eV. It has to differ in its numbers of σ, π, δ or φ electrons, or of doubly filled orbitals.", "values": [{"distance_Å": 0.3, "screening": 0.114, "electrons": "35 σ, 42 π, 18 δ, 4 φ", "spin": 5, "S²": 8.76, "highest_filled_level_eV": -5.12, "dipole_D": -0.41, "next_configuration_eV": 0.89, "starts_tried": 16}, {"distance_Å": 0.35, "screening": 0.0877, "electrons": "35 σ, 42 π, 18 δ, 4 φ", "spin": 5, "S²": 8.76, "highest_filled_level_eV": -6.6, "dipole_D": 0.6, "starts_tried": 18}, {"distance_Å": 0.4, "screening": 0.0675, "electrons": "35 σ, 42 π, 18 δ, 4 φ", "spin": 5, "S²": 8.77, "highest_filled_level_eV": -5.49, "dipole_D": -0.52, "spin_in_other_methods": {"ωB97M-V": 3, "CCSD(T)": 3}, "next_configuration_eV": 0.58, "starts_tried": 17}, {"distance_Å": 0.45, "screening": 0.0526, "electrons": "36 σ, 41 π, 18 δ, 4 φ", "spin": 3, "S²": 3.81, "highest_filled_level_eV": -4.88, "dipole_D": -0.3, "next_configuration_eV": 0.17, "starts_tried": 27}, {"distance_Å": 0.5, "screening": 0.0417, "electrons": "36 σ, 42 π, 17 δ, 4 φ", "spin": 3, "S²": 3.76, "highest_filled_level_eV": -4.47, "dipole_D": -0.01, "next_configuration_eV": 0.13, "starts_tried": 24}, {"distance_Å": 0.6, "screening": 0.0268, "electrons": "37 σ, 42 π, 16 δ, 4 φ", "spin": 3, "S²": 3.75, "highest_filled_level_eV": -3.72, "dipole_D": 3.88, "next_configuration_eV": 0.16, "starts_tried": 22}, {"distance_Å": 0.7, "screening": 0.0169, "electrons": "37 σ, 42 π, 16 δ, 4 φ", "spin": 3, "S²": 3.75, "highest_filled_level_eV": -3.68, "dipole_D": 4.41, "next_configuration_eV": 0.66, "starts_tried": 16}, {"distance_Å": 0.8, "screening": 0.0106, "electrons": "38 σ, 41 π, 16 δ, 4 φ", "spin": 1, "S²": 0.96, "highest_filled_level_eV": -3.69, "dipole_D": 1.7, "next_configuration_eV": 0.14, "starts_tried": 18}, {"distance_Å": 0.9, "screening": 0.00676, "electrons": "38 σ, 41 π, 16 δ, 4 φ", "spin": 1, "S²": 0.86, "highest_filled_level_eV": -3.52, "dipole_D": 1.87, "next_configuration_eV": 0.47, "starts_tried": 14}, {"distance_Å": 1.0, "screening": 0.00433, "electrons": "38 σ, 41 π, 16 δ, 4 φ", "spin": 1, "S²": 0.88, "highest_filled_level_eV": -3.44, "dipole_D": 1.89, "next_configuration_eV": 0.59, "starts_tried": 14}, {"distance_Å": 1.1, "screening": 0.00275, "electrons": "38 σ, 41 π, 16 δ, 4 φ", "spin": 1, "S²": 0.92, "highest_filled_level_eV": -3.36, "dipole_D": 1.82, "next_configuration_eV": 0.42, "starts_tried": 14}, {"distance_Å": 1.2, "screening": 0.00169, "electrons": "38 σ, 41 π, 16 δ, 4 φ", "spin": 1, "S²": 0.94, "highest_filled_level_eV": -3.25, "dipole_D": 1.78, "next_configuration_eV": 0.22, "starts_tried": 40}, {"distance_Å": 1.3, "screening": 0.000985, "electrons": "39 σ, 40 π, 16 δ, 4 φ", "spin": 1, "S²": 0.76, "highest_filled_level_eV": -3.36, "dipole_D": 0.59, "next_configuration_eV": 0.0, "starts_tried": 40}, {"distance_Å": 1.4, "screening": 0.000513, "electrons": "39 σ, 40 π, 16 δ, 4 φ", "spin": 1, "S²": 0.76, "highest_filled_level_eV": -3.4, "dipole_D": 0.75, "next_configuration_eV": 0.22, "starts_tried": 40}, {"distance_Å": 1.5, "screening": 0.00021, "electrons": "39 σ, 40 π, 16 δ, 4 φ", "spin": 1, "S²": 0.76, "highest_filled_level_eV": -3.44, "dipole_D": 0.98, "next_configuration_eV": 0.43, "starts_tried": 32}, {"distance_Å": 1.6, "screening": 1.91e-05, "electrons": "39 σ, 40 π, 16 δ, 4 φ", "spin": 1, "S²": 0.76, "highest_filled_level_eV": -3.48, "dipole_D": 1.23, "next_configuration_eV": 0.61, "starts_tried": 33}, {"distance_Å": 1.8, "screening": -0.000162, "electrons": "39 σ, 40 π, 16 δ, 4 φ", "spin": 1, "S²": 0.77, "highest_filled_level_eV": -3.61, "dipole_D": 1.62, "next_configuration_eV": 0.78, "starts_tried": 33}, {"distance_Å": 2.0, "screening": -0.000205, "electrons": "39 σ, 40 π, 16 δ, 4 φ", "spin": 1, "S²": 0.98, "highest_filled_level_eV": -3.77, "dipole_D": 1.77, "next_configuration_eV": 0.53, "starts_tried": 32}]}, "convergence_with_the_basis": [{"distance_Å": 0.45, "r²SCAN_eV": {"double_zeta": 3319.0, "triple_zeta": 3275.0, "quadruple_zeta": 3270.9}, "triple_over_quadruple_in_%": 0.1}, {"distance_Å": 0.8, "r²SCAN_eV": {"double_zeta": 378.7, "triple_zeta": 371.9, "quadruple_zeta": 371.1}, "triple_over_quadruple_in_%": 0.2}, {"distance_Å": 1.2, "r²SCAN_eV": {"double_zeta": 40.4, "triple_zeta": 39.48, "quadruple_zeta": 39.21}, "triple_over_quadruple_in_%": 0.7}, {"distance_Å": 1.5, "r²SCAN_eV": {"double_zeta": 4.042, "triple_zeta": 3.911, "quadruple_zeta": 3.853}, "triple_over_quadruple_in_%": 1.5}], "against_VASP": {"about": "How close VASP's PAW files can come. These are other runs than those above: r²SCAN without spin and with Fermi smearing of 0.3 eV, for the pair and its atoms, so that both codes treat spin and occupations alike. The values are free energies. VASP had its PBE-made files, a cubic box of 11 Å and the stated cutoff. Its error is against PySCF with all electrons, and includes those of its frozen cores, its overlapping spheres, its cutoff and its box, and that of PySCF's basis. The box's reached 3.5% in tests with Cs, at 3 eV. VASP's error is given as a percentage only where the all-electron repulsion is over 3 eV. A null is a run that didn't converge or finish, as VASP's may not where its spheres overlap far.", "values": [{"distance_Å": 1.0, "all_electrons_eV": 119.2, "VASP_eV": {"Co and Hf at 400 eV": 18.26, "Co_pv and Hf_pv at 400 eV": 157.0, "Co_sv_GW and Hf_sv_GW at 900 eV": 135.1}, "error_in_%": {"Co and Hf at 400 eV": -84.7, "Co_pv and Hf_pv at 400 eV": 31.6, "Co_sv_GW and Hf_sv_GW at 900 eV": 13.3}}, {"distance_Å": 1.1, "all_electrons_eV": 67.9, "VASP_eV": {"Co and Hf at 400 eV": 6.72, "Co_pv and Hf_pv at 400 eV": 93.0, "Co_sv_GW and Hf_sv_GW at 900 eV": 76.4}, "error_in_%": {"Co and Hf at 400 eV": -90.1, "Co_pv and Hf_pv at 400 eV": 37.0, "Co_sv_GW and Hf_sv_GW at 900 eV": 12.5}}, {"distance_Å": 1.2, "all_electrons_eV": 37.31, "VASP_eV": {"Co and Hf at 400 eV": 0.045, "Co_pv and Hf_pv at 400 eV": 52.28, "Co_sv_GW and Hf_sv_GW at 900 eV": 41.23}, "error_in_%": {"Co and Hf at 400 eV": -99.9, "Co_pv and Hf_pv at 400 eV": 40.1, "Co_sv_GW and Hf_sv_GW at 900 eV": 10.5}}, {"distance_Å": 1.3, "all_electrons_eV": 18.97, "VASP_eV": {"Co and Hf at 400 eV": -3.672, "Co_pv and Hf_pv at 400 eV": 27.05, "Co_sv_GW and Hf_sv_GW at 900 eV": 20.65}, "error_in_%": {"Co and Hf at 400 eV": -119.4, "Co_pv and Hf_pv at 400 eV": 42.6, "Co_sv_GW and Hf_sv_GW at 900 eV": 8.9}}, {"distance_Å": 1.4, "all_electrons_eV": 8.118, "VASP_eV": {"Co and Hf at 400 eV": -5.578, "Co_pv and Hf_pv at 400 eV": 12.1, "Co_sv_GW and Hf_sv_GW at 900 eV": 8.849}, "error_in_%": {"Co and Hf at 400 eV": -168.7, "Co_pv and Hf_pv at 400 eV": 49.0, "Co_sv_GW and Hf_sv_GW at 900 eV": 9.0}}, {"distance_Å": 1.5, "all_electrons_eV": 1.839, "VASP_eV": {"Co and Hf at 400 eV": -6.325, "Co_pv and Hf_pv at 400 eV": 3.649, "Co_sv_GW and Hf_sv_GW at 900 eV": 2.162}}, {"distance_Å": 1.6, "all_electrons_eV": -1.693, "VASP_eV": {"Co and Hf at 400 eV": -6.446, "Co_pv and Hf_pv at 400 eV": -0.913, "Co_sv_GW and Hf_sv_GW at 900 eV": -1.573}}, {"distance_Å": 1.8, "all_electrons_eV": -4.517, "VASP_eV": {"Co and Hf at 400 eV": -5.989, "Co_pv and Hf_pv at 400 eV": -4.356, "Co_sv_GW and Hf_sv_GW at 900 eV": -4.548}}, {"distance_Å": 2.0, "all_electrons_eV": -4.873, "VASP_eV": {"Co and Hf at 400 eV": -5.258, "Co_pv and Hf_pv at 400 eV": -4.815, "Co_sv_GW and Hf_sv_GW at 900 eV": -4.901}}, {"distance_Å": 2.2, "all_electrons_eV": -4.41, "VASP_eV": {"Co and Hf at 400 eV": -4.47, "Co_pv and Hf_pv at 400 eV": -4.37, "Co_sv_GW and Hf_sv_GW at 900 eV": -4.406}}]}, "notes_on_the_results": {"doubts": ["At 1, 1.1, 1.2, 1.8, 2 Å a coupled-cluster amplitude is over 0.25, so one determinant describes the pair poorly, and MP2 and CCSD(T) are less sure there.", "At 1.2, 1.3, 1.4, 1.5, 1.6, 1.8, 2 Å MP2 is over 1.5 eV and over 10% from CCSD(T), so its second order isn't enough there."]}, "run_times": ["a free atom's levels in PySCF, in r²SCAN and then Hartree–Fock, to choose its frozen core, 2 runs (1 atoms): 7 to 20 s each on 16 vCPUs (AMD EPYC).", "all-electron runs of a free atom in PySCF: a search of its configurations in r²SCAN, and then LDA, PBE0, ωB97M-V, Hartree–Fock, MP2 and CCSD(T), 2 runs (1 atoms): 96 to 657 s each on 16 vCPUs (AMD EPYC, Intel Xeon).", "all-electron runs of the pair at each distance in PySCF: a search of its configurations in r²SCAN, and then LDA, PBE0, ωB97M-V, Hartree–Fock, MP2 and CCSD(T) (2 atoms): 18,036 s on 32 vCPUs (AMD EPYC).", "a search of the pair's configurations, in all-electron Hartree–Fock in PySCF (2 atoms): 8,943 s on 16 vCPUs (AMD EPYC).", "all-electron runs of a free atom in PySCF, from each high-spin filling of its s and d orbitals: r²SCAN, LDA, PBE0, ωB97M-V, Hartree–Fock, MP2 and CCSD(T), 2 runs (1 atoms): 125 to 282 s each on 16 vCPUs (AMD EPYC).", "all-electron r²SCAN single points without spin in PySCF, of the pair and its atoms (2 atoms): 412 s on 16 vCPUs (Intel Xeon)."]}